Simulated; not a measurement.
{"step": "SiH3CH2CHCH2* → SiH2CH2CHCH2* + H*", "face": "IrSi(011)", "about": "Part of a network of reactions for the thermal atomic layer deposition of IrSi on itself. The slab was cut from the crystal at rev-vdW-DF2's lattice (a = 5.556, b = 3.295, c = 6.265 Å), and is 7.4 Å thick, with its lowest 50% of atoms held and Si outermost. In rev-vdW-DF2 it had the lowest surface energy, by only 1 to 3%, of 38 endings of 9 low-index faces that aren't polar, each in its smallest cell, at chemical potentials midway between those of the film's equilibria with its two neighbouring solids. In rev-vdW-DF2's tests of this slab with Cl, CO and an adatom, a finer k-mesh than the energies' moved an energy of adsorption by up to 0.03 eV (1.6%), and more held layers by 0.07 eV (4.1%), where the percentages are of those energies' mean size.", "method": "Plane-wave PAW DFT in our DFT code. rev-vdW-DF2 made the structures and vibrations, from starts that learned potentials proposed, and r²SCAN+rVV10, optB88-vdW and RPBE are single points on those structures. optB88-vdW is close kin to rev-vdW-DF2, so their agreement shows little, and RPBE has no dispersion, so it binds large fragments too weakly. A star marks what is adsorbed. Each fragment is alone in its cell on a clean face, where a film that grows is crowded and rough. Energies are electronic, with no zero-point energy unless they say so. The slab is Ir48Si48, with its lowest 48 atoms held, in a cell of 1.57 nm² by 25 Å, with a dipole correction. Its k-mesh is 2×2 shifted for structures and 2×2 shifted for energies, which are extrapolated from a Gaussian smearing of 0.2 eV. Each energy had a search for lower electronic states. rev-vdW-DF2's also tested for a magnet, and the other methods have spin only where it found one. Wavenumbers are with the slab held still, so by the reduced mass the stretch of a bond to one of its atoms is too low, by up to about half where that atom is much the lighter. Reactants and products are each at their lowest found, and apart, from runs that aren't among those timed here. For a metal complex that any cycle doses, a whole silane, H2, O2, O3 and N2O, that is only among the forms in which it lands from the gas. Free molecules and solids were relaxed in rev-vdW-DF2 too, in cells and meshes of their own, and each method has one cutoff for them and the slab. Atoms count as bonded within 1.22 times the sum of their covalent radii plus 0.1 Å, and hollows of different stacking aren't told apart.", "search": "The learned potential PET-MAD began 18 scans and 40 guesses with the bonds half made, and refined the lowest, which it also tried at 24 other places. Another learned potential climbed from 32 copies of the lowest tops. DFT tried 2 of the lowest paths, and a lower one may exist. Moves between sites and conformers are taken to be faster than the step. One calculator jumped between all these structures, which is the likely cause of any warning on its trajectory's energy.", "known_errors": ["Against 15 barriers of small molecules on Ru, Rh, Ir and NiAl, derived from measurements (three are those of functionals that match molecular beams, one of them RPBE), the mean absolute error was 0.41 eV (46% of the mean size) in rev-vdW-DF2, 0.50 (55%) in r²SCAN+rVV10, 0.35 (39%) in optB88-vdW and 0.16 (18%) in RPBE. On average rev-vdW-DF2 put the 7 from the gas 0.56 eV (77%) too low, the 5 splittings on the surface 0.29 eV (31%) too low and the 3 recombinations 0.28 eV (22%) too high. In rev-vdW-DF2, 29 differences between them of over 0.2 eV (0.87 on average) were 58% off, and 86% had the right sign. So rev-vdW-DF2 missed our pass mark (0.2 eV and 25%, with differences under 50% off and 85% right in sign). RPBE met it. Trends between faces are barely tested. No measured case had a halogen, a precursor or a large ligand, or was on Mo or a silicide.", "A random 162 steps were searched again on PET-MAD alone, about three times as hard and from another seed. In rev-vdW-DF2 its top was over 0.1 eV lower (about 14% of a typical barrier) in 24, and that much higher in 11. Only 10 of the lower ones were converged saddles that lead to the products, and those were at most 0.5 eV lower.", "As a test of the program alone, VASP made r²SCAN+rVV10 single points on the same structures for 1099 steps of smaller fragments without spin. Its barriers differed from our DFT code's by a mean 0.004 eV (0.6% of their mean size), and by at most 0.03."], "outcome": "The top is a saddle that was converged on DFT's forces, with a negative curvature along its mode. DFT relaxations from its two sides gave the structures before and after it. Those could stop at 0.05 eV/Å, so either may be a shelf and no true minimum.", "top_above_the_reactants_eV": {"rev-vdW-DF2": 0.26, "r²SCAN+rVV10": 0.21, "optB88-vdW": 0.38, "RPBE": 0.47, "range": "0.26 eV, 79% of their mean size (0.17 eV without RPBE)"}, "top_above_the_free_molecule_eV": {"rev-vdW-DF2": -0.96, "r²SCAN+rVV10": -1.28, "optB88-vdW": -0.79, "RPBE": 0.29, "range": "1.57 eV, 189% of their mean size (0.49 eV without RPBE)", "signs": "differ, but only by RPBE's"}, "reaction_energy_eV": {"rev-vdW-DF2": -1.59, "r²SCAN+rVV10": -1.97, "optB88-vdW": -1.27, "RPBE": -1.2, "range": "0.77 eV, 51% of their mean size (0.70 eV without RPBE)", "signs": "agree"}, "rates": {"about": "By transition-state theory, at kT/h over the highest in free energy of the top and the two sides, with no tunnelling, diffusion or count of equivalent paths. Where two fragments meet, a constant is per site, and is to be multiplied by both coverages. The adsorbate's atoms vibrate harmonically on a rigid slab, with imaginary modes and those under 50 cm⁻¹ raised to that, which understates the entropy of what is loosely bound.", "°C": [200, 300, 400], "forward": {"rev-vdW-DF2_zero_point_change_to_the_top_eV": -0.02, "rev-vdW-DF2_prefactor_over_the_top_at_300_°C_per_s": "4.1e+11", "log10_rate_constant_per_s": {"rev-vdW-DF2": [9.0, 9.5, 9.8], "r²SCAN+rVV10": [9.5, 9.9, 10.1], "optB88-vdW": [7.7, 8.4, 8.9], "RPBE": [6.8, 7.7, 8.2], "range": [2.7, 2.2, 1.9], "range_without_RPBE": [1.8, 1.5, 1.2]}}, "backward": {"rev-vdW-DF2_zero_point_change_to_the_top_eV": 0.01, "rev-vdW-DF2_prefactor_over_the_top_at_300_°C_per_s": "1.9e+13", "log10_rate_constant_per_s": {"rev-vdW-DF2": [-6.6, -3.1, -0.6], "r²SCAN+rVV10": [-10.1, -6.0, -3.2], "optB88-vdW": [-4.5, -1.3, 0.9], "RPBE": [-4.6, -1.5, 0.7], "range": [5.6, 4.7, 4.1], "range_without_RPBE": [5.6, 4.7, 4.1]}}, "from_the_gas": {"about": "Of an ideal gas that is trapped at every collision, and then either leaves or takes this step, on 15 sites a nm².", "collisions_per_site_and_s_at_10_Pa": [9500.0, 8600.0, 8000.0], "log10_chance_per_collision": {"rev-vdW-DF2": [0.0, 0.0, -0.2], "r²SCAN+rVV10": [0.0, 0.0, 0.0], "optB88-vdW": [0.0, -0.3, -1.0], "RPBE": [-10.1, -9.5, -9.0], "range": [10.1, 9.5, 9.0], "range_without_RPBE": [0.0, 0.3, 1.0]}}}, "in_rev-vdW-DF2": {"apart": {"SiH3CH2CHCH2*": "C to 1 Si; C to 1 Ir", "SiH2CH2CHCH2*": "C to 1 Ir; C to 1 Si; Si to 2 Ir; H to 1 Ir", "H*": "H to 1 Ir"}, "along_the_path": {"before": {"eV_against_the_top_on_the_structures_mesh": -0.19, "parting_Si9–H11_Å": 1.5, "bonded": "C to 1 Ir; C to 1 Si"}, "top": {"eV_against_the_top_on_the_structures_mesh": 0.0, "parting_Si9–H11_Å": 1.61, "bonded": "C to 1 Ir; C to 1 Si; Si to 1 Ir; H to 1 Ir"}, "after": {"eV_against_the_top_on_the_structures_mesh": -0.33, "parting_Si9–H11_Å": 2.54, "bonded": "C to 1 Ir; C to 1 Si; Si to 1 Ir; H to 2 Ir"}}, "at_the_top": {"bonds_to_the_slab_Å": {"C1–Ir(s)": [2.23], "C4–Si(s)": [1.88], "Si9–Ir(s)": [2.99], "H11–Ir(s)": [1.83]}, "own_bonds_Å": {"C1–C4": 1.52, "C4–C6": 1.53, "C6–Si9": 1.91, "Si9–H10": 1.5, "Si9–H11": 1.61, "Si9–H12": 1.49}, "bader_charge_e": -0.6, "bader_charges_e": {"C1": -0.13, "C4": -0.61, "C6": -0.67, "Si9": 2.54}, "work_function_eV": {"clean": 4.95, "with_it": 4.58}, "d_band_centre_of_the_bonded_atoms_when_clean_eV": -2.14, "largest_move_of_a_slab_atom_Å": 0.19, "wavenumbers_cm-1": "36i 69 126 149 196 317 346 374 431 527 543 590 659 697 758 810 901 907 914 1009 1040 1070 1131 1172 1189 1315 1393 1396 1506 2115 2149 2910 2917 2948 2967 3019", "structure_Å": "C1 0.00 0.00 1.45; H2 1.10 0.01 1.48; H3 -0.39 -0.88 2.00; C4 -0.60 1.35 1.81; H5 -1.67 1.22 2.04; C6 0.03 2.39 2.74; H7 1.07 2.59 2.45; H8 0.01 2.09 3.80; Si9 -1.00 3.99 2.56; H10 -2.14 3.97 3.54; H11 -1.94 4.09 1.25; H12 -0.23 5.24 2.77; Ir(s) -0.69 -0.48 -0.61; Si(s) -0.56 1.94 0.02; Ir(s) -1.19 4.21 -0.41"}}, "notes": ["SiH3CH2CHCH2* is taken as it lands from the gas, with no full bond from its Si to the slab. A form with one may be much lower, and may be the one in which it lands on another face."], "doubts": ["Some of these results are doubtful; see the notes after them."], "notes_on_the_results": {"doubts": ["SiH3CH2CHCH2* has a pose 0.16 eV lower in rev-vdW-DF2 that counts as broken, though its Si–H distance is only 1.95 Å, so its energy depends on where a bond is taken to end.", "On PET-MAD the molecule broke as it landed in 24 of 112 tries, so it probably also has a faster way to split than this one."]}, "run_times": ["a search for a fragment's poses with the learned potential PET-MAD (108 atoms): 850 s on 16 vCPUs (AMD EPYC).", "a search for a step's saddles with the learned potential PET-MAD (108 atoms): 1,116 s on 16 vCPUs (AMD EPYC).", "rev-vdW-DF2 search for a saddle and its ends in our DFT code, with the learned potential PET-MAD choosing the steps (108 atoms): 2,192 s on 16 vCPUs (Intel Xeon).", "rev-vdW-DF2 relaxation of a slab in our DFT code (96 atoms): 55 s on 16 vCPUs (AMD EPYC).", "rev-vdW-DF2 single point on a slab in our DFT code, with a search for lower electronic states, 3 runs (96 to 108 atoms): 29 to 692 s each on 16 vCPUs (AMD EPYC, Intel Xeon).", "r²SCAN+rVV10 single point on a slab in our DFT code, with a search for lower electronic states, 2 runs (96 to 108 atoms): 116 to 160 s each on 16 vCPUs (AMD EPYC).", "optB88-vdW single point on a slab in our DFT code, with a search for lower electronic states, 2 runs (96 to 108 atoms): 31 to 49 s each on 16 vCPUs (AMD EPYC, Intel Xeon).", "RPBE single point on a slab in our DFT code, with a search for lower electronic states, 2 runs (96 to 108 atoms): 21 to 75 s each on 16 vCPUs (AMD EPYC, Intel Xeon).", "searches for saddles and their ends with a learned potential, and not DFT (108 atoms): 24 s on one shared H100.", "rev-vdW-DF2 force constants of an adsorbate by finite differences in our DFT code, 2 runs (108 atoms): 903 to 2,268 s each on 16 vCPUs (Intel Xeon)."]}